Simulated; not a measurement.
{"formula": "PdAg6Au12", "space_group": "R-3", "property": "Mössbauer parameters", "of": {"nucleus": "197Au"}, "method": {"name": "r²SCAN", "program": "dft", "known_error": "Those of linear gold(I) were 11 to 38% too small, and those of square-planar gold(III) up to 1.9 mm/s off, most of all where the measured one is near zero."}, "notes": ["Spin–orbit coupling is left out, which can move the gradients at and beside Au. In our tests it moved some heavy elements' by next to nothing, and Bi's in Bi₂Se₃ by over half."], "caution": "Some of these results are doubtful; see the notes after them.", "structure": {"cell": {"a": 12.624, "c": 7.141}, "sites": [["Pd", "3a", 0, 0, 0], ["Ag", "18f", 0.0177, 0.1395, 0.6662], ["Au", "18f", 0.0346, 0.2802, 0.3305], ["Au", "18f", 0.0728, 0.5613, 0.6687]], "relaxed_in": "r²SCAN", "starting_structure": "a calculated one from the Alexandria database"}, "values": {"sites": {"Au1": {"isomer_shift_mm_per_s": null, "quadrupole_splitting_mm_per_s": 0.49, "Vzz_1e21_V_per_m2": 4.5, "asymmetry": 0.35, "Vzz_axis": "at 86° to its shortest bond (to Au)"}, "Au2": {"isomer_shift_mm_per_s": null, "quadrupole_splitting_mm_per_s": -0.41, "Vzz_1e21_V_per_m2": -3.62, "asymmetry": 0.68, "Vzz_axis": "at 31° to its shortest bond (to Au)"}}}, "ground_state": {"method": "r²SCAN", "program": "dft", "energy_above_hull_meV_per_atom": 16, "magnetic_order": "none"}, "notes_on_the_results": {"notes": ["The parameters are for atoms at rest. Velocities are for the γ ray of 77.3 keV. The splitting has the sign of eQVzz, for the ground level's tabulated quadrupole moment Q of +547 mb (Stone, IAEA, INDC(NDS)-0833, 2021). A site's number counts its element's sites in the structure's order.", "At Au1 the isomer shift comes out as −0.12 mm/s.", "At Au1, a coarser mesh of k-points changes the quadrupole splitting by 0.04 mm/s.", "At Au2 the isomer shift comes out as −0.14 mm/s.", "At Au2, a coarser mesh of k-points changes the quadrupole splitting by 0.05 mm/s.", "By Löwdin's projections in the DFT code, Au1's d orbitals hold 9.79 electrons, and dxy + dx²−y² − (dxz + dyz)/2 − dz² is −0.01, with z along the axis of Vzz; Au2's d orbitals hold 9.78 electrons, and dxy + dx²−y² − (dxz + dyz)/2 − dz² is +0.01, with z along the axis of Vzz. These counts move charge from anions to cations, so they compare only between sites with like neighbours, and to about 0.03 electron. A positive imbalance makes Vzz more positive, but uneven p orbitals, which aren't counted, often outweigh it.", "The isomer shift is against a source in Pt, from the density at the nucleus by a straight line that is fitted to the measured shifts of 12 sites. It misses those by nearly a fifth of their range, so the shift isn't given as a value."]}, "run_times": {"this_property": ["r²SCAN single point with electric field gradients (19 atoms, 640 k-points): 36 s on 16 vCPUs (Intel Xeon).", "r²SCAN single point with electric field gradients on a coarser k-mesh as a check (19 atoms, 7×7×7 k-mesh): 2.4 min on 4 vCPUs (Intel Xeon).", "r²SCAN single point (19 atoms, 256 k-points): 49 s on 16 vCPUs (Intel Xeon).", "Together these used 32 vCPU-minutes."]}}